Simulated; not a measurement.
{"formula": "C13H13BrN2O3", "space_group": "P-1", "property": "Bader charges", "method": {"name": "r²SCAN+rVV10, with Bader's analysis of the density", "program": "our DFT code", "known_error": "In our tests on over 100 crystals, our DFT code's and VASP's mean charges of an element differed by 0.01 e in the median, and by about 0.3 e at most, in perchlorates, where our DFT code's match a calculation with all the electrons."}, "notes": ["Sites are numbered by element in the order of the structure's list, and are given only where an element's atoms differ by 0.05 e or more.", "A Bader charge is not an oxidation state: in a salt it's usually smaller, and in an alloy it also counts how the atoms share the space.", "Our own script averages the atoms' charges, and gives any maximum of the density on a bond between two like atoms of a non-metal or metalloid to those atoms.", "The remaining notes are on the crystal's structure and ground state.", "In a crystal of molecules, the gap in r²SCAN+rVV10 was typically 35 to 45% narrower than by G₀W₀ in our tests."], "structure": {"cell": {"a": 8.25, "b": 8.645, "c": 10.041, "alpha": 100.05, "beta": 106.03, "gamma": 109.21}, "sites": [["C", "2i", 0.0245, 0.3118, 0.1073], ["C", "2i", 0.1315, 0.6415, 0.9305], ["C", "2i", 0.1863, 0.5502, 0.832], ["C", "2i", 0.191, 0.4213, 0.6098], ["C", "2i", 0.1978, 0.1781, 0.022], ["C", "2i", 0.2258, 0.09, 0.4237], ["C", "2i", 0.2272, 0.0004, 0.526], ["C", "2i", 0.2608, 0.6724, 0.0667], ["C", "2i", 0.2747, 0.7617, 0.2129], ["C", "2i", 0.3828, 0.2294, 0.4415], ["C", "2i", 0.3869, 0.0525, 0.6455], ["C", "2i", 0.4526, 0.8094, 0.3344], ["C", "2i", 0.4586, 0.7217, 0.4388], ["H", "2i", 0.1011, 0.0524, 0.3308], ["H", "2i", 0.1096, 0.3894, 0.4957], ["H", "2i", 0.1063, 0.8913, 0.5137], ["H", "2i", 0.162, 0.681, 0.2395], ["H", "2i", 0.1766, 0.0869, 0.0846], ["H", "2i", 0.1986, 0.3073, 0.639], ["H", "2i", 0.1976, 0.1173, 0.9175], ["H", "2i", 0.2496, 0.8767, 0.2052], ["H", "2i", 0.3282, 0.2872, 0.0826], ["H", "2i", 0.3303, 0.5141, 0.6345], ["H", "2i", 0.3346, 0.6138, 0.4238], ["H", "2i", 0.3789, 0.2995, 0.3621], ["H", "2i", 0.4876, 0.5967, 0.114], ["O", "2i", 0.048, 0.2325, 0.99], ["O", "2i", 0.1006, 0.4948, 0.689], ["O", "2i", 0.1263, 0.3399, 0.2306], ["N", "2i", 0.3348, 0.5263, 0.8993], ["N", "2i", 0.3763, 0.6026, 0.0427], ["Br", "2i", 0.3834, 0.9266, 0.7836]], "relaxed_in": "r²SCAN+rVV10", "starting_structure": "a measured one from the Crystallography Open Database"}, "values": {"mean_charges_e": {"C": 0.31, "H": 0.1, "O": -1.18, "N": -0.85, "Br": -0.09}, "charges_of_unlike_sites_e": {"C1": 1.61, "C2": 0.02, "C3": 1.21, "C4": 0.43, "C5": 0.43, "C6": -0.04, "C7": 0.0, "C8": 0.51, "C9": 0.05, "C10": -0.03, "C11": -0.13, "C12": 0.01, "C13": -0.04, "H1": 0.06, "H2": 0.09, "H3": 0.07, "H4": 0.08, "H5": 0.05, "H6": 0.04, "H7": 0.05, "H8": 0.07, "H9": 0.06, "H10": 0.04, "H11": 0.09, "H12": 0.09, "H13": 0.51, "O1": -1.15, "O2": -1.17, "O3": -1.23, "N1": -0.79, "N2": -0.9}, "mean_basin_volumes_Å3": {"C": 9.1, "H": 6.2, "O": 15.1, "N": 13.3, "Br": 36.0}}, "ground_state": {"method": "r²SCAN+rVV10", "program": "our DFT code", "energy_above_hull_meV_per_atom": 273, "magnetic_order": "none"}, "run_times": {"this_property": ["Our DFT code, r²SCAN+rVV10 single point with Bader charges (64 atoms, 75 k-points): 51 s on 16 vCPUs (AMD EPYC)."]}}